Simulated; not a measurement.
{"formula": "Y2NiSe", "space_group": "Cmcm", "property": "optical response and colour of a metal", "method": {"name": "r²SCAN", "program": "dft", "known_error": "In our tests on 21 metals, its reflectance near 633 nm missed the measured one by 4 percentage points in the median, but by 19 to 28 in copper, TiN and AuAl₂, and in an earlier test by 38 in VN."}, "notes": ["The spectrum is that of independent particles, without local fields or spin–orbit coupling. The free electrons' damping isn't calculated, but taken as 0.1 eV. The transitions between bands are smeared by 0.1 eV, and their lifetimes, which would smooth peaks and dips, are left out.", "A reflectance is a flat surface's at normal incidence, and the colour is that of its mirror reflection in daylight. They and ε are means over polarisations. The film is free-standing and has that mean ε, and the sunlight is AM1.5G. The sphere is far smaller than the wavelength, and a value for a range is a mean over photon energy.", "The lowest plasmon is taken as the first energy at which ε₁ rises through zero with an ε₂ under 2, or under 5 if that zero is sharp. The strongest peak of energy loss can lie far higher. Over 8 eV ε₁ often grazes zero, so the plasmon can be many eV wide, and another zero could have counted. Its energy hasn't been tested against measurement."], "values": {"unscreened_plasma_energy_of_free_electrons_eV": 2.79, "least_unscreened_plasma_energy_over_polarisations_eV": 1.8, "polarisation_of_plasmon_and_onset": "along c", "lowest_plasmon_eV": 12.69, "interband_onset_eV": null, "reflectance_percent": {"450 nm": 36, "550 nm": 41, "633 nm": 47, "650 nm": 49}, "permittivity_at_633_nm": {"ε1": -1.6, "ε2": 11}, "interband_ε2": {"0.5 eV": 67, "0.75 eV": 25, "1 eV": 20, "1.25 eV": 22, "1.5 eV": 15, "2 eV": 10, "3 eV": 6.0, "5 eV": 6.0}, "plasmonic_quality_−ε1/ε2_at_633_nm": 0.15, "colour_CIELAB": {"L*": 71, "a*": 1, "b*": 8, "C*": 8}, "sunlight_absorbed_by_an_opaque_piece_percent": 49, "daylight_through_a_10_nm_film_percent": 43, "width_of_hyperbolic_range_eV": 0.0, "absorption_of_a_small_sphere_in_water_um2_per_um3": {"400 to 700 nm": 27, "700 to 1350 nm": 8.2}, "mean_interband_ε2_from_800_to_2500_nm": 26}, "structure": {"cell": {"a": 3.909, "b": 22.059, "c": 4.128}, "sites": [["Y", "4c", 0, 0.0615, 0.25], ["Y", "4c", 0, 0.3264, 0.25], ["Ni", "4c", 0, 0.4654, 0.25], ["Se", "4c", 0, 0.1931, 0.25]], "relaxed_in": "r²SCAN", "starting_structure": "a calculated one from the Alexandria database"}, "ground_state": {"method": "r²SCAN", "program": "dft", "energy_above_hull_meV_per_atom": 46, "magnetic_order": "none"}, "notes_on_the_results": {"notes": ["The free electrons' plasma energy is 2.79 eV (3.1 along a, 1.8 along b and 3.3 along c). The plasmon is given for light polarised along c, where the crystal conducts best. That polarisation's ε₁ first rises through zero at 1.08 eV, but with an ε₂ of 18 that is too damped to count as a plasmon. The lowest zero that is sharp, or has little loss, is the plasmon at 12.69 eV.", "Up to 8 eV, the mean ε₂ of the transitions between bands has local peaks of 6.9 at 4.6 eV and 6.5 at 7.2 eV. For light polarised along c, the ε₂ of the transitions between bands is already over 1 at 0.3 eV, the lowest energy that is looked at, so no onset is given. A clear window, in which it stays under 1 just above the plasmon, is looked for only where the plasmon lies under 5 eV.", "At 633 nm, by axis, ε is −3.2 + 9.9i along a, 0.96 + 13i along b and −2.6 + 9.0i along c. Depending on the polarisation, it reflects 50% along a, 45% along b and 48% along c, a contrast of 5 points.", "The absorption of a small sphere of it in water has no strong, clear peak between 0.5 and 5 eV, but rises to 54 μm² per μm³ by 5 eV. The sphere's plasmon needs ε₁ near −3.5 and a small ε₂.", "From 1.38 eV to 2.89 eV, ε₁ is negative for one polarisation and positive for another, and that is the widest of several such stretches. But to count as hyperbolic it has to be larger in size than ε₂ in both, and no such range is 0.05 eV wide. Within that stretch it comes nearest at 2.48 eV, where ε is −1.5 + 7.7i along a, 2.0 + 9.0i along b and −1.1 + 8.6i along c."]}, "run_times": {"this_property": ["r²SCAN single point with independent-particle optics (8 atoms, 432 k-points, 139 bands, k·p interpolation between the k-points): 2.7 min on 4 vCPUs (AMD EPYC)."]}}